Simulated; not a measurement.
{"formula": "ScPt9Ga2", "space_group": "P4/mmm", "property": "optical response and colour of a metal", "method": {"name": "r²SCAN", "program": "dft", "known_error": "In our tests on 21 metals, its reflectance near 633 nm missed the measured one by 4 percentage points in the median, but by 19 to 28 in copper, TiN and AuAl₂, and in an earlier test by 38 in VN."}, "notes": ["The spectrum is that of independent particles, without local fields or spin–orbit coupling. The free electrons' damping isn't calculated, but taken as 0.1 eV. The transitions between bands are smeared by 0.1 eV, and their lifetimes, which would smooth peaks and dips, are left out.", "A reflectance is a flat surface's at normal incidence, and the colour is that of its mirror reflection in daylight. They and ε are means over polarisations. The film is free-standing and has that mean ε, and the sunlight is AM1.5G. The sphere is far smaller than the wavelength, and a value for a range is a mean over photon energy.", "The lowest plasmon is taken as the first energy at which ε₁ rises through zero with an ε₂ under 2, or under 5 if that zero is sharp. The strongest peak of energy loss can lie far higher. Over 8 eV ε₁ often grazes zero, so the plasmon can be many eV wide, and another zero could have counted. Its energy hasn't been tested against measurement."], "structure": {"cell": {"a": 3.937, "c": 11.773}, "sites": [["Sc", "1a", 0, 0, 0], ["Pt", "1c", 0.5, 0.5, 0], ["Pt", "2e", 0, 0.5, 0.5], ["Pt", "2h", 0.5, 0.5, 0.3355], ["Pt", "4i", 0, 0.5, 0.1706], ["Ga", "2g", 0, 0, 0.3372]], "relaxed_in": "r²SCAN", "starting_structure": "a calculated one from the Alexandria database"}, "values": {"unscreened_plasma_energy_of_free_electrons_eV": 4.01, "least_unscreened_plasma_energy_over_polarisations_eV": 3.48, "polarisation_of_plasmon_and_onset": "across c", "lowest_plasmon_eV": 20.91, "interband_onset_eV": null, "reflectance_percent": {"450 nm": 66, "550 nm": 61, "633 nm": 54, "650 nm": 53}, "permittivity_at_633_nm": {"ε1": 15, "ε2": 27}, "interband_ε2": {"0.5 eV": 22, "0.75 eV": 39, "1 eV": 39, "1.25 eV": 27, "1.5 eV": 24, "2 eV": 27, "3 eV": 17, "5 eV": 8.8}, "colour_CIELAB": {"L*": 82, "a*": -3, "b*": -4, "C*": 5}, "sunlight_absorbed_by_an_opaque_piece_percent": 41, "daylight_through_a_10_nm_film_percent": 11, "width_of_hyperbolic_range_eV": 0.0, "absorption_of_a_small_sphere_in_water_um2_per_um3": {"400 to 700 nm": 8.9, "700 to 1350 nm": 4.3}, "mean_interband_ε2_from_800_to_2500_nm": 32}, "ground_state": {"method": "r²SCAN", "program": "dft", "energy_above_hull_meV_per_atom": 7, "magnetic_order": "none"}, "notes_on_the_results": {"notes": ["The free electrons' plasma energy is 4.01 eV (4.3 across c and 3.5 along c). The plasmon is given for light polarised across c, where the crystal conducts best. That polarisation's ε₁ first rises through zero at 0.64 eV, but with an ε₂ of 39 that is too damped to count as a plasmon. The lowest zero that is sharp, or has little loss, is the plasmon at 20.91 eV.", "Up to 8 eV, the mean ε₂ of the transitions between bands has local peaks of 44 at 0.9 eV and 39 at 2.2 eV. For light polarised across c, the ε₂ of the transitions between bands is already over 1 at 0.3 eV, the lowest energy that is looked at, so no onset is given. A clear window, in which it stays under 1 just above the plasmon, is looked for only where the plasmon lies under 5 eV.", "The absorption of a small sphere of it in water has no strong, clear peak between 0.5 and 5 eV, but rises to 61 μm² per μm³ by 5 eV. The sphere's plasmon needs ε₁ near −3.5 and a small ε₂.", "From 6.39 eV to 6.72 eV, ε₁ is negative for one polarisation and positive for another, and that is the widest of several such stretches. But to count as hyperbolic it has to be larger in size than ε₂ in both, and no such range is 0.05 eV wide. Within that stretch it comes nearest at 6.52 eV, where ε is −0.56 + 6.1i across c and 0.41 + 6.0i along c."]}, "run_times": {"this_property": ["r²SCAN single point with independent-particle optics (12 atoms, 324 k-points, 162-point k-mesh for the optics, 207 bands, k·p interpolation between the k-points): 3.1 min on 4 vCPUs (Intel Xeon)."]}}